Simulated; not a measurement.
{"formula": "HfZr3N", "space_group": "Pm-3m", "property": "phonon-limited electrical resistivity", "method": {"name": "Harmonic phonons and their coupling to the electrons by linear response in r²SCAN, without spin–orbit coupling, and then the Boltzmann equation, whose result our own script scales to the converged plasma energy", "program": "dft", "known_error": "In our tests it gave 0.35 to 1.6 times the measured resistivities of 37 compounds, and typically 0.85 times."}, "notes": ["The mesh of phonons stands for a supercell 14 Å wide. The electrons' smearing of 0.4 eV, with which the phonons were calculated, can hide a weak charge-density wave. For the sums over the Fermi surface, the phonons and their coupling were interpolated onto a much denser mesh.", "The wire is a square one along an edge of the cubic cell, whose walls scatter every electron diffusely. Wires in other directions may differ: in our two tests on cubic metals, they gave up to 7% more in NiAl, and about twice as much in ReO₃.", "In our tests on 20 superconductors, λ in r²SCAN was typically 1.5 times the value inferred from experiment."], "caution": "Some of these results are doubtful; see the notes after them.", "structure": {"cell": {"a": 4.549}, "sites": [["Hf", "1a", 0, 0, 0], ["Zr", "3c", 0, 0.5, 0.5], ["N", "1b", 0.5, 0.5, 0.5]], "relaxed_in": "r²SCAN", "starting_structure": "a calculated one from the Alexandria database"}, "values": {"resistivity_300K_microohm_cm": 30, "resistivity_rise_300K_percent_per_K": 0.37, "resistivity_77K_microohm_cm": 4.8, "resistivity_of_8nm_wire_along_best_of_three_axes_300K_microohm_cm": 41, "current_weighted_mean_free_path_300K_nm": 3.9, "drude_lifetime_300K_fs": 8.6, "electronic_thermal_conductivity_by_wiedemann_franz_300K_W_per_m_K": 24, "plasma_energy_eV": 4.3, "root_mean_square_fermi_speed_1e6_m_per_s": 0.39, "states_of_both_spins_at_fermi_level_per_eV_per_atom": 0.89, "electron_phonon_coupling_lambda": 0.52, "transport_electron_phonon_coupling": 0.52, "phonon_energy_below_which_half_of_the_transport_coupling_lies_meV": 17, "phonon_energy_below_which_half_of_the_resistivity_at_77K_lies_meV": 14}, "ground_state": {"method": "r²SCAN", "program": "dft", "energy_above_hull_meV_per_atom": 62, "magnetic_order": "none"}, "notes_on_the_results": {"notes": ["In μΩ cm, the resistivity is 1207 times the transport coupling, λ_tr, over the square of the plasma energy in eV, times 0.95 for how fully 300 K excites the phonons, and times 0.95 for the rest: the current favours the states that scatter least, and the bands change within kT of the Fermi level. The rise with temperature and the value at 77 K are by Ziman's formula, which at 77 K lay 10 to 80% above the full Boltzmann equation in our tests.", "The mean free path isn't scaled to the converged plasma energy, and its convergence with the mesh for the Fermi surface wasn't checked. With an eighth of the points on the mesh for the Fermi surface, the resistivity comes out 1% higher, and the wire's differs by 1%. The full mesh's density of states is within 3% of the converged one. The phonons' own mesh wasn't refined. The phonons were calculated directly at none of the wavevectors that would double the primitive cell, so an instability there could be missed.", "The remaining notes are on the crystal's structure and ground state.", "Another structure of this formula, one from Alexandria in space group Pmn2_1, lies 45 meV per atom below the crystal."]}, "run_times": {"this_property": ["r²SCAN single point, 2 runs (5 atoms): 6 s (5×5×5 k-mesh) and 9 s (11×11×11 k-mesh) on 4 vCPUs (Intel Xeon).", "r²SCAN relaxation (5 atoms, 500 k-points, 3 steps): 9 s on 4 vCPUs (Intel Xeon).", "r²SCAN DFPT electron–phonon coupling with its ground state, Boltzmann resistivity and Eliashberg equations (5 atoms, 6×6×6 k-mesh, 3×3×3 q-mesh, 18×18×18 fine k- and q-mesh): 4.7 min on 16 vCPUs (Intel Xeon).", "Together these used 77 vCPU-minutes."]}}